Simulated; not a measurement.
{"material": "amorphous Al₇₇B₁₈Si₅ oxide", "family": "silicate glasses and oxynitrides", "design": {"base": "Al", "second": "B", "second_percent": 18, "third": "Si", "third_percent": 5, "fourth": null, "fourth_percent": 0, "nitrogen": 0}, "nominal_atomic_percent": {"Al": 30.5, "B": 7.13, "O": 60.4, "Si": 1.98}, "method": "One cell of this glass, which learned potentials quenched from the melt and DFT then relaxed. One cell's values scatter about the glass's. Springs kept the hot anions from pairing. So fast a quench leaves more disorder than a real glass has, and the composition may really crystallise or unmix. VASP then calculated the cells in r²SCAN+rVV10 at one k-point, without spin. A cell counts as relaxed if no force is over 0.15 eV/Å. A learned potential proposes how the ions follow a strain or a field, and directions in which it slides are pinned. That can leave one cell's modulus a fifth too high. The moduli are Voigt's averages, an upper bound. Neighbours are counted within 1.32 times the cation's usual distance to its three nearest anions, and their means are over the cations. The mean bond length averages each kind of bond's median. The formation energy is from the elements' crystals and molecules, whose runs had their own cutoff and k-meshes, with no correction. The electrons' responses are plain r²SCAN's. The spectrum is of independent electrons on a finer mesh, with the empty bands raised by HSE06's shift. Tauc's line is fitted where α is 30,000 to 200,000 per cm, and no gap is given where it ends well below the cells' lowest transitions. The index is at 633 nm, from ε∞ in a finite field, with that spectrum's dispersion.", "check_against_measurements": {"summary": "Against measurements on dense films and bulk glasses of oxides and oxynitrides, this method's mean error, and its root-mean-square error in a change, were: density 1% low and 5% (45 cases); Young's modulus 18% low and 21% (29 cases); index 1% high and 3% (34 cases); dielectric constant κ 3% low and 37% (76 cases); Tauc gap 13% low and 23% (31 cases, and 1 with no value). Over amorphous materials of all sorts, they were 1% high and 2% for 50 bond lengths, and 1% high and 13% for 53 coordination numbers. No formation energy or thermal conductivity was compared.", "properties": {"density": {"bar": "met", "least_change_taken_as_resolved": "12%"}, "Young's modulus": {"bar": "missed, with an error in a change of 21% (23% among films), against a bar of 11% and 64% for predicting no change", "least_change_taken_as_resolved": "26%"}, "refractive index": {"bar": "missed, with an error in a change of 4.1% among films, against a bar of 3.5% and 19% for predicting no change", "least_change_taken_as_resolved": "7%"}, "dielectric constant κ": {"bar": "missed, with an error in a change of 37% (45% among films), against a bar of 15% and 90% for predicting no change", "least_change_taken_as_resolved": "57%"}, "Tauc gap": {"bar": "missed, with an error in a change of 23%, against a bar of 9% and 39% for predicting no change", "least_change_taken_as_resolved": "26%"}, "mean bond length": {"bar": "missed, with an error in a change of 2.7% among films, against a bar of 2% and 22% for predicting no change", "least_change_taken_as_resolved": "4%"}, "mean coordination number": {"bar": "missed, with an error in a change of 13% (15% among films), against a bar of 10% and 69% for predicting no change", "least_change_taken_as_resolved": "17%"}}}, "atoms_in_the_cell": {"Al": 31, "B": 7, "O": 61, "Si": 2}, "density_g_per_cm3": 3.018, "youngs_modulus_gpa": 147.169, "mean_coordination": 4.225, "mean_bond_length_angstrom": 1.741, "formation_energy_ev_per_atom": -3.084, "static_dielectric_constant": 7.892, "refractive_index": 1.656, "tauc_gap_ev": 5.899, "bulk_modulus_gpa": 115.265, "shear_modulus_gpa": 57.166, "electronic_dielectric_constant": 2.704, "hse06_gap_between_levels_at_gamma_ev": 5.691, "failures": [], "structure_from_the_learned_potential": {"cubic_cell_side_angstrom": 10.225, "positions_angstrom": {"Al": [[8.871, 9.287, 4.17], [0.648, 4.398, 3.464], [0.053, 7.223, 2.074], [3.57, 0.722, 10.074], [6.643, 7.363, 8.124], [5.515, 2.666, 4.341], [3.734, 0.696, 7.182], [4.96, 5.496, 9.835], [0.136, 7.51, 8.912], [3.644, 8.198, 8.855], [6.224, 1.283, 1.354], [5.81, 5.77, 5.173], [3.269, 6.95, 1.566], [0.405, 4.672, 0.348], [7.0, 0.739, 6.195], [9.025, 1.912, 4.59], [6.724, 4.345, 7.375], [1.911, 9.601, 2.007], [1.147, 2.126, 8.615], [2.179, 2.127, 3.839], [6.417, 6.717, 2.201], [3.438, 5.031, 4.118], [6.462, 4.033, 1.962], [9.24, 0.595, 7.828], [3.842, 0.143, 4.603], [9.13, 0.691, 1.594], [6.553, 10.072, 9.412], [1.103, 5.23, 7.789], [8.446, 5.048, 4.374], [0.47, 7.242, 5.529], [0.963, 0.268, 5.757]], "B": [[2.077, 2.707, 1.135], [8.321, 7.429, 0.043], [8.46, 3.131, 0.57], [4.689, 9.181, 1.814], [3.246, 7.026, 6.065], [9.195, 3.27, 8.529], [1.108, 9.659, 9.209]], "O": [[0.362, 10.043, 1.481], [3.058, 2.224, 7.911], [9.64, 7.486, 0.43], [7.306, 5.068, 5.78], [6.178, 5.69, 8.49], [7.499, 5.191, 2.847], [1.451, 3.249, 0.01], [7.442, 0.209, 7.935], [5.727, 8.504, 9.059], [7.628, 0.289, 0.655], [3.761, 9.953, 8.591], [9.225, 2.442, 1.41], [7.094, 3.076, 0.581], [0.905, 5.875, 9.424], [0.021, 8.982, 5.324], [3.91, 1.954, 4.426], [9.113, 7.959, 3.113], [5.504, 10.115, 2.275], [0.741, 0.973, 7.307], [5.218, 0.634, 6.27], [9.487, 1.932, 8.994], [7.04, 2.169, 5.057], [10.016, 5.9, 4.556], [2.159, 7.201, 5.283], [2.525, 0.256, 3.368], [4.653, 8.849, 4.617], [0.252, 3.69, 7.915], [0.674, 1.584, 4.635], [7.296, 7.384, 0.87], [4.824, 7.82, 2.028], [8.736, 0.616, 3.347], [3.515, 9.494, 1.039], [4.113, 6.121, 5.41], [2.075, 3.981, 4.479], [1.681, 0.618, 9.594], [1.522, 2.967, 2.371], [5.599, 5.375, 1.246], [8.283, 7.415, 8.864], [3.759, 6.806, 10.044], [3.128, 5.56, 2.533], [6.243, 7.425, 6.392], [8.832, 0.905, 6.074], [0.279, 5.389, 1.973], [10.023, 9.414, 8.763], [1.755, 7.816, 2.047], [3.548, 7.502, 7.269], [1.769, 8.444, 9.236], [7.277, 9.4, 5.057], [2.694, 0.016, 5.949], [8.035, 3.404, 7.824], [9.346, 3.572, 4.056], [9.055, 4.106, 9.949], [4.233, 4.024, 9.371], [3.163, 1.948, 1.04], [5.167, 4.409, 4.146], [0.284, 6.736, 7.217], [2.685, 4.753, 7.329], [5.353, 1.009, 10.046], [5.143, 3.69, 6.915], [6.386, 7.059, 4.002], [5.94, 2.498, 2.619]], "Si": [[6.074, 8.327, 5.028], [3.798, 3.724, 7.861]]}}, "structure_relaxed_by_dft": {"cubic_cell_side_angstrom": 10.227, "positions_angstrom": {"Al": [[8.875, 9.287, 4.173], [0.652, 4.392, 3.468], [0.062, 7.218, 2.083], [3.572, 0.716, 10.082], [6.649, 7.364, 8.126], [5.525, 2.661, 4.331], [3.743, 0.704, 7.19], [4.965, 5.503, 9.836], [0.123, 7.513, 8.916], [3.641, 8.198, 8.856], [6.234, 1.292, 1.343], [5.81, 5.767, 5.162], [3.272, 6.939, 1.566], [0.41, 4.68, 0.352], [7.006, 0.74, 6.193], [9.027, 1.911, 4.585], [6.721, 4.348, 7.372], [1.909, 9.597, 2.004], [1.154, 2.134, 8.629], [2.18, 2.121, 3.843], [6.418, 6.719, 2.204], [3.442, 5.012, 4.116], [6.467, 4.037, 1.955], [9.241, 0.6, 7.834], [3.83, 0.139, 4.6], [9.13, 0.68, 1.59], [6.556, 10.074, 9.408], [1.089, 5.238, 7.786], [8.452, 5.045, 4.376], [0.462, 7.247, 5.528], [0.955, 0.273, 5.77]], "B": [[2.084, 2.709, 1.135], [8.325, 7.437, 0.06], [8.464, 3.126, 0.566], [4.695, 9.18, 1.816], [3.253, 7.034, 6.066], [9.192, 3.273, 8.531], [1.11, 9.665, 9.215]], "O": [[0.362, 10.036, 1.467], [3.059, 2.23, 7.918], [9.65, 7.491, 0.441], [7.305, 5.066, 5.775], [6.182, 5.693, 8.496], [7.499, 5.186, 2.852], [1.453, 3.256, 0.009], [7.446, 0.209, 7.933], [5.731, 8.508, 9.06], [7.632, 0.286, 0.645], [3.752, 9.953, 8.593], [9.219, 2.429, 1.413], [7.092, 3.069, 0.57], [0.899, 5.878, 9.422], [0.014, 8.99, 5.337], [3.919, 1.946, 4.402], [9.128, 7.949, 3.131], [5.515, 10.121, 2.264], [0.744, 0.977, 7.323], [5.226, 0.646, 6.28], [9.483, 1.934, 9.007], [7.05, 2.162, 5.046], [10.029, 5.887, 4.568], [2.154, 7.24, 5.305], [2.521, 0.248, 3.365], [4.657, 8.86, 4.624], [0.251, 3.692, 7.92], [0.673, 1.575, 4.633], [7.3, 7.408, 0.888], [4.818, 7.818, 2.036], [8.739, 0.609, 3.343], [3.513, 9.497, 1.04], [4.11, 6.124, 5.397], [2.079, 3.967, 4.485], [1.686, 0.624, 9.606], [1.52, 2.958, 2.373], [5.605, 5.382, 1.243], [8.287, 7.418, 8.874], [3.765, 6.814, 10.049], [3.125, 5.547, 2.533], [6.259, 7.423, 6.393], [8.842, 0.913, 6.079], [0.282, 5.389, 1.978], [10.022, 9.42, 8.766], [1.762, 7.812, 2.042], [3.573, 7.496, 7.275], [1.767, 8.444, 9.231], [7.286, 9.403, 5.061], [2.693, 0.046, 5.954], [8.028, 3.409, 7.831], [9.35, 3.567, 4.058], [9.061, 4.113, 9.961], [4.22, 4.041, 9.371], [3.175, 1.955, 1.032], [5.167, 4.401, 4.143], [0.271, 6.746, 7.22], [2.671, 4.76, 7.319], [5.355, 1.005, 10.044], [5.138, 3.703, 6.915], [6.383, 7.065, 3.999], [5.953, 2.498, 2.614]], "Si": [[6.079, 8.33, 5.034], [3.789, 3.737, 7.858]]}}, "run_times": ["melt and quench on the learned potential PET-MAD-S 1.6 (with VASP's single points, to correct its pressure), 6 runs (101 atoms): 5,115 to 7,862 s each on 4 vCPUs (AMD EPYC, Intel Xeon).", "r²SCAN+rVV10 relaxation in VASP, 6 runs (101 atoms): 239 to 658 s each on 16 vCPUs (AMD EPYC, Intel Xeon).", "r²SCAN response to a field in VASP, 4 runs (101 atoms): 446 to 848 s each on 16 vCPUs (AMD EPYC, Intel Xeon).", "r²SCAN+rVV10 force constants in VASP, 4 runs (101 atoms): 342 to 526 s each on 16 vCPUs (AMD EPYC, Intel Xeon).", "r²SCAN+rVV10 elastic constants in VASP, 6 runs (101 atoms): 420 to 846 s each on 16 vCPUs (AMD EPYC, Intel Xeon).", "HSE06 levels in VASP, 4 runs (101 atoms): 81 to 123 s each on 16 vCPUs (AMD EPYC, Intel Xeon).", "r²SCAN optical spectrum in VASP, 4 runs (101 atoms): 201 to 590 s each on 16 vCPUs (AMD EPYC, Intel Xeon)."]}